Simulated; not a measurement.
{"material": "amorphous SiO₂/largely crystalline HfO₂ with an oxide layer of 50% Ba and 50% Dy", "family": "dipole layers between amorphous silica and largely crystalline hafnia", "design": {"dopant": "Dy", "codopant": "Ba", "share": 50}, "added_cations_1e14_per_cm2": {"Ba": 3.63, "Dy": 3.63}, "method": "Learned potentials made this structure. NEP89 quenched the two films, and PET-MAD relaxed them, and then, with every mass set to 25 u, melted the middle of the stack at 5000 K, held it at 3200 K for 4.5 ps, cooled it to 1400 K in 9 ps and then to 100 K, and relaxed it. r²SCAN in our DFT code at 500 eV (PAW, Γ point, dipole correction) then relaxed it for up to 12 steps, towards 0.12 eV/Å. Atoms tagged 0 stayed where the potentials put them, and those tagged 2 moved as one body. The undoped stacks' and crystalline oxides' values were calculated beforehand in our DFT code, with the same PAW files. A threshold shift is the vacuum step of a blank, which is the same stack with a layer of HfO₂, less this stack's. The learned potential is poor for open 4f shells, so it melted Y in place of Dy, and only the DFT relaxation tells the two apart. There Dy is trivalent, with its 4f electrons held in the core, so their levels are left out of the gap.", "check_against_measurements": "This method missed its check: for six elements, differences between mean shifts were 0.32 V off, where 0.25 was allowed and predicting no change gives 0.44. That supports a large change's direction, and not its size. The other quantities are unchecked. No measured shift was compared for Ba. Measured with Dy alone, in other stacks: about −0.25 V from a 1 nm cap, of which an unknown share reached the interface (Van Elshocht et al., Journal of Vacuum Science and Technology B 27, 209, 2009).", "limits": "There is no silicon channel, gate metal or fixed charge, and the layer was put at the interface by hand. The potentials have no explicit long-range electrostatics. PET-MAD's energies favour large dipoles more than r²SCAN's do, so it probably exaggerates differences between layers. The slab's free faces can set its gap. The melt's height is fixed by an assumed volume for each oxide, which the added thickness mostly repeats.", "note": "This is one small glass. Its step scatters from glass to glass by 0.6 to 1.2 V, depending on the layer, so only the mean of many is a prediction. A state's shares are as our DFT code divides it among the atoms, and another division would give other shares.", "caution": "Some of these results are doubtful; see the notes after them.", "zero_of_the_shifts": "The blank only adds HfO₂ to HfO₂, which should shift nothing, yet its vacuum step lies 0.26 ± 0.05 V from that of the stack with no layer, for an unknown cause. So the zero of these shifts is unsure by about that much, and those from the blank were mostly more negative than the measured ones.", "threshold_shift_of_all_cells_V": {"mean": -0.98, "standard_error": 0.08, "cells": 128, "mean_from_the_stack_with_no_layer": -0.715}, "r2SCAN": {"vacuum_step_hafnia_less_silica_eV": -1.534, "slab_gap_eV": 3.693, "highest_filled_state_shares": {"O": 0.94, "Si": 0.05, "Hf": 0.0, "Dy": 0.0, "Ba": 0.01}, "lowest_empty_state_shares": {"O": 0.39, "Si": 0.0, "Hf": 0.61, "Dy": 0.0, "Ba": 0.0}, "threshold_shift_V": -0.324, "largest_force_left_eV_per_angstrom": 0.092, "dopants": {"Ba": {"effective_coordination_number": 6.38, "oxygen_bond_angstrom": 2.803, "share_of_its_oxygens_on_Si": 0.67, "share_of_its_oxygens_on_Hf": 0.33}, "Dy": {"effective_coordination_number": 5.69, "oxygen_bond_angstrom": 2.278, "share_of_its_oxygens_on_Si": 0.37, "share_of_its_oxygens_on_Hf": 0.63}}, "Si_O_Si_bridges": 42, "oxygens_on_one_Si": 12, "O_O_bonds": 0}, "structure_from_the_learned_potentials": {"cell_angstrom": [10.5, 10.5, 29.0], "elements": "O O Si O Si O O O O O Si Si O O O O O O O Si O O Si O O O O O Si O O O O Si O Si O Si O O Si O O O Si O O O Si O Si Si Si Si Si O O O O O O O O O Si Si Si Si O Si O Si Hf O O O Hf Hf O O O O O O Hf Hf O O O O O O O O O O O O O O O Hf Hf O O Hf Hf O O Hf Hf O O O Hf O O Hf Hf Hf O Hf O O O O O Hf O O Hf Hf O Hf O O O O Hf Hf O O Hf Hf O O Dy O O Ba O Ba Ba O O Dy Dy Dy O O O Ba", "tags": "000100110111100000111011001101010000010101100100101111111100111110000000112212212121222121111221222222112111122221221122112121122211211112121112111111111111111111", "positions_angstrom": [[3.497, 2.172, 6.131], [4.709, 10.22, 8.458], [0.591, 2.062, 8.493], [7.529, 2.631, 9.249], [2.102, 1.363, 6.142], [1.678, 7.81, 5.034], [0.797, 2.088, 10.098], [1.813, 1.189, 12.374], [9.574, 1.588, 8.15], [8.238, 0.47, 10.486], [6.801, 4.025, 9.622], [0.294, 5.882, 11.849], [5.516, 3.856, 10.586], [1.025, 2.388, 5.476], [9.637, 4.157, 6.224], [4.038, 8.484, 5.686], [7.383, 0.137, 8.1], [5.687, 0.768, 6.291], [4.737, 8.044, 10.651], [4.142, 4.474, 11.246], [0.069, 6.115, 10.185], [10.448, 8.305, 8.766], [4.57, 1.013, 9.421], [7.856, 4.861, 10.556], [1.365, 6.654, 7.414], [8.922, 6.267, 7.845], [8.314, 7.416, 10.162], [2.331, 7.829, 9.678], [2.509, 8.99, 5.792], [10.269, 3.117, 14.797], [2.26, 10.498, 5.266], [3.102, 1.007, 10.027], [4.19, 7.248, 8.062], [8.236, 1.189, 8.968], [9.948, 6.637, 5.499], [6.011, 10.142, 7.433], [7.526, 5.428, 5.805], [3.812, 7.176, 9.656], [5.747, 3.474, 6.206], [6.36, 9.499, 12.09], [4.978, 2.168, 6.746], [6.665, 6.595, 12.255], [3.001, 3.292, 11.207], [4.911, 2.234, 8.389], [9.001, 5.64, 6.353], [9.698, 0.448, 14.773], [5.216, 6.1, 6.166], [1.629, 1.094, 7.69], [2.174, 1.936, 10.963], [0.963, 3.523, 7.853], [4.85, 8.774, 12.095], [9.57, 6.971, 9.189], [6.887, 0.472, 11.499], [2.75, 0.16, 13.338], [7.895, 6.323, 11.326], [3.732, 5.662, 10.2], [1.149, 7.008, 12.671], [3.604, 1.06, 14.333], [6.573, 4.87, 8.259], [2.074, 9.091, 7.344], [7.246, 1.283, 12.808], [5.661, 1.008, 10.593], [0.617, 4.403, 12.298], [4.244, 4.888, 12.784], [9.88, 1.826, 15.625], [6.244, 4.941, 6.652], [4.938, 7.596, 6.694], [1.471, 7.997, 8.34], [6.199, 8.6, 6.966], [1.042, 6.544, 5.815], [1.518, 5.007, 5.531], [0.704, 3.779, 6.251], [10.046, 9.095, 19.791], [1.792, 9.572, 14.135], [6.348, 6.594, 22.151], [9.848, 4.071, 21.961], [6.262, 4.168, 19.837], [8.098, 5.479, 22.443], [8.094, 9.358, 23.897], [8.129, 10.158, 20.088], [6.348, 4.07, 21.96], [8.114, 4.946, 20.294], [2.848, 6.594, 22.153], [8.398, 2.071, 16.452], [4.597, 5.48, 22.443], [1.096, 0.231, 22.429], [8.101, 6.919, 23.963], [9.366, 8.092, 15.372], [9.847, 1.351, 22.143], [3.866, 6.106, 15.498], [4.342, 8.201, 19.163], [1.219, 2.918, 20.093], [4.632, 5.336, 20.314], [4.595, 9.359, 23.901], [4.598, 6.918, 23.966], [1.078, 5.397, 20.284], [6.345, 9.322, 21.948], [4.596, 4.105, 23.912], [9.848, 6.596, 22.141], [4.596, 1.663, 23.958], [9.848, 9.325, 21.946], [6.348, 8.069, 23.534], [6.761, 3.415, 16.684], [4.521, 0.057, 20.338], [2.848, 9.32, 21.947], [8.022, 7.94, 16.893], [9.967, 4.088, 19.781], [9.61, 2.217, 19.016], [6.854, 7.749, 18.641], [1.097, 5.479, 22.442], [9.848, 8.067, 23.528], [1.098, 4.105, 23.914], [1.097, 1.663, 23.96], [10.253, 5.002, 18.042], [2.848, 8.068, 23.534], [2.847, 1.346, 22.142], [10.162, 10.356, 18.275], [4.452, 1.484, 18.464], [9.848, 2.812, 23.541], [6.347, 2.812, 23.54], [5.262, 2.155, 16.672], [1.097, 1.497, 18.664], [8.096, 4.105, 23.916], [2.773, 2.705, 18.166], [2.846, 4.069, 21.958], [9.64, 7.749, 18.318], [2.801, 0.155, 18.31], [4.596, 0.23, 22.428], [1.093, 6.918, 23.964], [6.347, 1.346, 22.145], [8.156, 0.891, 18.316], [2.871, 4.147, 19.723], [8.097, 1.663, 23.962], [2.87, 9.336, 19.842], [1.081, 0.042, 20.321], [6.102, 0.147, 18.366], [1.322, 8.039, 19.616], [1.096, 9.358, 23.9], [1.005, 6.531, 18.189], [8.097, 0.233, 22.428], [2.811, 5.594, 18.26], [7.03, 2.601, 18.732], [6.124, 9.192, 19.729], [2.847, 2.812, 23.538], [1.523, 7.641, 16.524], [0.624, 1.474, 16.64], [0.27, 9.532, 16.212], [6.082, 4.886, 17.889], [4.618, 2.85, 19.886], [2.345, 3.434, 14.341], [6.823, 4.247, 14.93], [6.064, 0.244, 14.93], [8.684, 3.455, 12.943], [3.712, 9.938, 12.218], [8.01, 9.884, 16.9], [5.667, 6.031, 14.168], [4.776, 6.619, 17.56], [2.502, 7.411, 14.418], [6.364, 7.324, 15.966], [4.552, 7.94, 13.449], [9.199, 6.238, 12.332], [9.659, 8.994, 12.945]]}, "structure_after_r2SCAN": {"cell_angstrom": [10.5, 10.5, 29.0], "elements": "O O Si O Si O O O O O Si Si O O O O O O O Si O O Si O O O O O Si O O O O Si O Si O Si O O Si O O O Si O O O Si O Si Si Si Si Si O O O O O O O O O Si Si Si Si O Si O Si Hf O O O Hf Hf O O O O O O Hf Hf O O O O O O O O O O O O O O O Hf Hf O O Hf Hf O O Hf Hf O O O Hf O O Hf Hf Hf O Hf O O O O O Hf O O Hf Hf O Hf O O O O Hf Hf O O Hf Hf O O Dy O O Ba O Ba Ba O O Dy Dy Dy O O O Ba", "tags": "000100110111100000111011001101010000010101100100101111111100111110000000112212212121222121111221222222112111122221221122112121122211211112121112111111111111111111", "positions_angstrom": [[3.497, 2.172, 6.131], [4.709, 10.22, 8.458], [0.591, 2.062, 8.493], [7.522, 2.626, 9.25], [2.102, 1.363, 6.142], [1.678, 7.81, 5.034], [0.807, 2.063, 10.102], [1.917, 1.07, 12.305], [9.574, 1.588, 8.15], [8.297, 0.505, 10.483], [6.816, 4.034, 9.614], [0.451, 5.734, 11.616], [5.555, 3.95, 10.608], [1.025, 2.388, 5.476], [9.637, 4.157, 6.224], [4.038, 8.484, 5.686], [7.383, 0.137, 8.1], [5.687, 0.768, 6.291], [4.835, 7.851, 10.574], [4.119, 4.497, 11.197], [0.15, 6.037, 9.988], [10.448, 8.305, 8.766], [4.578, 1.012, 9.418], [7.949, 4.83, 10.477], [1.365, 6.654, 7.414], [8.922, 6.267, 7.845], [8.436, 7.414, 10.164], [2.345, 7.858, 9.676], [2.509, 8.99, 5.792], [10.634, 3.074, 14.381], [2.26, 10.498, 5.266], [3.093, 1.003, 9.963], [4.19, 7.248, 8.062], [8.236, 1.189, 8.968], [9.948, 6.637, 5.499], [6.011, 10.142, 7.433], [7.526, 5.428, 5.805], [3.784, 7.11, 9.619], [5.747, 3.474, 6.206], [6.48, 9.432, 11.895], [4.978, 2.168, 6.746], [6.812, 6.658, 12.118], [3.151, 3.195, 11.218], [4.911, 2.234, 8.389], [9.001, 5.64, 6.353], [10.066, 0.37, 14.234], [5.216, 6.1, 6.166], [1.629, 1.094, 7.69], [2.212, 1.929, 10.949], [0.963, 3.523, 7.853], [5.006, 8.685, 11.94], [9.613, 6.948, 9.136], [6.915, 0.465, 11.466], [2.91, -0.002, 13.135], [8.055, 6.263, 11.274], [3.612, 5.576, 10.08], [1.35, 6.86, 12.355], [3.78, 0.79, 14.202], [6.573, 4.87, 8.259], [2.074, 9.091, 7.344], [7.236, 1.221, 12.808], [5.694, 1.031, 10.569], [0.791, 4.236, 11.892], [4.183, 5.073, 12.69], [10.262, 1.725, 15.102], [6.244, 4.941, 6.652], [4.938, 7.596, 6.694], [1.471, 7.997, 8.34], [6.199, 8.6, 6.966], [1.042, 6.544, 5.815], [1.518, 5.007, 5.531], [0.704, 3.779, 6.251], [10.463, 9.012, 19.242], [1.991, 9.315, 13.812], [6.769, 6.542, 21.565], [10.269, 4.019, 21.375], [6.693, 4.057, 19.256], [8.519, 5.427, 21.857], [8.515, 9.306, 23.311], [8.529, 10.095, 19.532], [6.769, 4.018, 21.373], [8.534, 4.848, 19.708], [3.269, 6.542, 21.566], [8.789, 1.927, 15.948], [5.018, 5.428, 21.857], [1.517, 0.18, 21.843], [8.522, 6.867, 23.377], [9.687, 7.904, 14.878], [10.268, 1.299, 21.557], [4.199, 5.941, 15.291], [4.753, 8.156, 18.634], [1.63, 2.831, 19.515], [5.085, 5.288, 19.678], [5.016, 9.307, 23.315], [5.019, 6.866, 23.38], [1.456, 5.323, 19.725], [6.766, 9.27, 21.361], [5.017, 4.053, 23.326], [10.269, 6.545, 21.555], [5.016, 1.611, 23.372], [10.269, 9.273, 21.359], [6.769, 8.017, 22.948], [7.168, 3.26, 16.1], [4.949, 0.026, 19.753], [3.269, 9.268, 21.361], [8.43, 7.75, 16.426], [10.369, 3.986, 19.207], [10.002, 2.127, 18.452], [7.283, 7.606, 18.228], [1.517, 5.427, 21.856], [10.269, 8.015, 22.942], [1.519, 4.053, 23.328], [1.518, 1.611, 23.374], [10.674, 4.87, 17.466], [3.269, 8.016, 22.948], [3.268, 1.294, 21.556], [10.589, 10.262, 17.736], [4.895, 1.412, 17.929], [10.268, 2.761, 22.955], [6.768, 2.76, 22.953], [5.592, 2.102, 16.113], [1.506, 1.401, 18.101], [8.517, 4.053, 23.329], [3.18, 2.64, 17.556], [3.267, 4.018, 21.372], [10.026, 7.612, 17.861], [3.236, 0.099, 17.74], [5.017, 0.178, 21.841], [1.514, 6.866, 23.377], [6.768, 1.294, 21.559], [8.572, 0.774, 17.764], [3.275, 4.048, 19.165], [8.518, 1.611, 23.376], [3.281, 9.292, 19.269], [1.507, -0.011, 19.752], [6.478, -0.01, 17.701], [1.747, 7.988, 19.071], [1.517, 9.306, 23.314], [1.385, 6.43, 17.705], [8.518, 0.181, 21.842], [3.185, 5.491, 17.765], [7.342, 2.402, 18.212], [6.541, 9.115, 19.164], [3.268, 2.76, 22.951], [1.833, 7.497, 16.055], [1.031, 1.376, 16.093], [0.563, 9.373, 15.672], [6.601, 4.764, 17.325], [4.99, 2.794, 19.343], [2.84, 3.194, 14.708], [7.181, 4.168, 14.42], [6.203, -0.232, 14.747], [9.062, 3.138, 12.462], [3.841, 9.828, 11.962], [8.501, 9.69, 16.431], [5.931, 5.934, 13.94], [5.193, 6.468, 17.23], [2.79, 7.107, 14.041], [6.676, 7.297, 15.592], [4.772, 7.949, 13.359], [9.385, 6.085, 12.207], [10.048, 8.918, 12.419]]}, "notes_on_the_results": {"known_limit": "Where our DFT code holds a lanthanide's 4f shell in the core, it uses pslibrary's PAW files with an added f projector. That projector was set by agreement with VASP, so a repeat in VASP isn't wholly independent. "}, "run_times": ["melt and quench of 2 cells with the learned potential PET-MAD, 64 runs (162 atoms): 2,044 to 5,319 s each on 4 vCPUs (AMD EPYC, Intel Xeon).", "r²SCAN relaxation in our DFT code, 128 runs (162 atoms): 120 to 1,355 s each on 16 vCPUs (AMD EPYC, Intel Xeon).", "HSE06 single point in our DFT code, 4 runs (162 atoms): 487 to 841 s each on 16 vCPUs (AMD EPYC)."]}